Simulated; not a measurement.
{"formula": "Gd2W4O15", "space_group": "P-1", "property": "electric field gradients and quadrupole couplings", "method": {"name": "r²SCAN", "program": "dft", "known_error": "In our tests on 74 crystals, none a known magnet or with a U, 83 quadrupole couplings lay typically 10% from the measured ones, but small ones can be far off, and in four salts with nearly degenerate d orbitals Fe's Mössbauer splittings were mostly 1.6 to 3 times too large."}, "notes": ["The gradients are for atoms at rest. Vzz is the tensor's principal value of largest size. A coupling is the size of eQVzz/h, for the isotope's tabulated quadrupole moment Q (Stone, IAEA, INDC(NDS)-0833, 2021). A site's number counts its element's sites in the structure's order.", "Spin–orbit coupling is left out, which can move the gradients at and beside Gd and W. In our tests it moved some heavy elements' by next to nothing, and Bi's in Bi₂Se₃ by over half.", "The gradient at Gd1 and Gd2 is less sure than the known error says: in our tests on three metals, Gd's was 0.4 to 1.6 times the measured one.", "We haven't compared a gradient at W1, W2, W3 and W4 with measurement, so the known error doesn't cover it.", "The gradients are those of the magnetic state, whose order, uneven filling of the orbitals or slight distortion can give a site a gradient or an asymmetry that the structure's symmetry forbids. Where it makes a site's atoms differ, the largest is given. An NQR line leaves out the hyperfine field of that order, which would split it.", "The remaining notes are on the crystal's structure and ground state.", "In a wide-gap oxide of Ti, V, Nb, Ta, Mo or W, the gap in r²SCAN is typically 0 to 15% below the measured edge of absorption, by our tests.", "r²SCAN can choose the wrong magnetic order, or give one to a crystal that really has none."], "caution": "Some of these results are doubtful; see the notes after them.", "structure": {"cell": {"a": 7.188, "b": 7.486, "c": 11.753, "alpha": 89.46, "beta": 83.36, "gamma": 83.78}, "sites": [["Gd", "2i", 0.1732, 0.0963, 0.2213], ["Gd", "2i", 0.2582, 0.5868, 0.78], ["W", "2i", 0.0666, 0.7662, 0.4811], ["W", "2i", 0.2206, 0.5816, 0.1274], ["W", "2i", 0.2715, 0.0813, 0.872], ["W", "2i", 0.4101, 0.3328, 0.4586], ["O", "2i", 0.0729, 0.4106, 0.181], ["O", "2i", 0.0882, 0.7338, 0.6296], ["O", "2i", 0.1164, 0.9684, 0.4054], ["O", "2i", 0.155, 0.9031, 0.8167], ["O", "2i", 0.1473, 0.7973, 0.1876], ["O", "2i", 0.1744, 0.2711, 0.5424], ["O", "2i", 0.1983, 0.1131, 0.0195], ["O", "2i", 0.1987, 0.578, 0.4135], ["O", "2i", 0.213, 0.6013, 0.9787], ["O", "2i", 0.2279, 0.2897, 0.8011], ["O", "2i", 0.3737, 0.2452, 0.324], ["O", "2i", 0.4202, 0.5021, 0.5998], ["O", "2i", 0.453, 0.5098, 0.1538], ["O", "2i", 0.4251, 0.827, 0.496], ["O", "2i", 0.4851, -0.0125, 0.1493]], "relaxed_in": "r²SCAN", "starting_structure": "a calculated one from the Materials Project"}, "values": {"sites": {"Gd1": {"Vzz_1e21_V_per_m2": -6.48, "asymmetry": 0.63, "isotope": "155Gd", "quadrupole_coupling_size_MHz": 199, "highest_NQR_line_MHz": 106}, "Gd2": {"Vzz_1e21_V_per_m2": 18.4, "asymmetry": 0.32, "isotope": "155Gd", "quadrupole_coupling_size_MHz": 564, "highest_NQR_line_MHz": 287}, "W1": {"Vzz_1e21_V_per_m2": -32.9, "asymmetry": 0.32}, "W2": {"Vzz_1e21_V_per_m2": -9.16, "asymmetry": 0.66}, "W3": {"Vzz_1e21_V_per_m2": 9.65, "asymmetry": 0.57}, "W4": {"Vzz_1e21_V_per_m2": 19.9, "asymmetry": 0.54}, "O1": {"Vzz_1e21_V_per_m2": 3.0, "asymmetry": 0.92, "Vzz_axis": "towards a neighbouring W", "isotope": "17O", "quadrupole_coupling_size_MHz": 1.85, "highest_NQR_line_MHz": 0.497}, "O2": {"Vzz_1e21_V_per_m2": -3.21, "asymmetry": 0.78, "Vzz_axis": "at 80° to its shortest bond (to W)", "isotope": "17O", "quadrupole_coupling_size_MHz": 1.99, "highest_NQR_line_MHz": 0.545}, "O3": {"Vzz_1e21_V_per_m2": 2.75, "asymmetry": 0.24, "Vzz_axis": "at 18° to its shortest bond (to W)", "isotope": "17O", "quadrupole_coupling_size_MHz": 1.7, "highest_NQR_line_MHz": 0.505}, "O4": {"Vzz_1e21_V_per_m2": 2.79, "asymmetry": 0.81, "Vzz_axis": "towards a neighbouring W", "isotope": "17O", "quadrupole_coupling_size_MHz": 1.73, "highest_NQR_line_MHz": 0.472}, "O5": {"Vzz_1e21_V_per_m2": 2.45, "asymmetry": 0.26, "Vzz_axis": "towards a neighbouring W", "isotope": "17O", "quadrupole_coupling_size_MHz": 1.52, "highest_NQR_line_MHz": 0.449}, "O6": {"Vzz_1e21_V_per_m2": 5.89, "asymmetry": 0.3, "Vzz_axis": "at 17° to its shortest bond (to W)", "isotope": "17O", "quadrupole_coupling_size_MHz": 3.65, "highest_NQR_line_MHz": 1.07}, "O7": {"Vzz_1e21_V_per_m2": 2.15, "asymmetry": 0.73, "Vzz_axis": "towards a neighbouring W", "isotope": "17O", "quadrupole_coupling_size_MHz": 1.33, "highest_NQR_line_MHz": 0.369}, "O8": {"Vzz_1e21_V_per_m2": 2.19, "asymmetry": 0.89, "Vzz_axis": "at 30° to its shortest bond (to W)", "isotope": "17O", "quadrupole_coupling_size_MHz": 1.36, "highest_NQR_line_MHz": 0.366}, "O9": {"Vzz_1e21_V_per_m2": 2.3, "asymmetry": 0.8, "Vzz_axis": "towards a neighbouring W", "isotope": "17O", "quadrupole_coupling_size_MHz": 1.42, "highest_NQR_line_MHz": 0.389}, "O10": {"Vzz_1e21_V_per_m2": 2.61, "asymmetry": 0.4, "Vzz_axis": "towards a neighbouring W", "isotope": "17O", "quadrupole_coupling_size_MHz": 1.62, "highest_NQR_line_MHz": 0.47}, "O11": {"Vzz_1e21_V_per_m2": 4.37, "asymmetry": 0.62, "Vzz_axis": "at 82° to its shortest bond (to W)", "isotope": "17O", "quadrupole_coupling_size_MHz": 2.71, "highest_NQR_line_MHz": 0.762}, "O12": {"Vzz_1e21_V_per_m2": -4.99, "asymmetry": 0.24, "Vzz_axis": "at 83° to its shortest bond (to W)", "isotope": "17O", "quadrupole_coupling_size_MHz": 3.09, "highest_NQR_line_MHz": 0.916}, "O13": {"Vzz_1e21_V_per_m2": 2.36, "asymmetry": 0.61, "Vzz_axis": "at 16° to its shortest bond (to W)", "isotope": "17O", "quadrupole_coupling_size_MHz": 1.46, "highest_NQR_line_MHz": 0.412}, "O14": {"Vzz_1e21_V_per_m2": 2.89, "asymmetry": 0.5, "Vzz_axis": "at 85° to its shortest bond (to W)", "isotope": "17O", "quadrupole_coupling_size_MHz": 1.79, "highest_NQR_line_MHz": 0.514}, "O15": {"Vzz_1e21_V_per_m2": 2.25, "asymmetry": 0.52, "Vzz_axis": "at 16° to its shortest bond (to W)", "isotope": "17O", "quadrupole_coupling_size_MHz": 1.39, "highest_NQR_line_MHz": 0.399}}}, "ground_state": {"method": "r²SCAN", "program": "dft", "energy_above_hull_meV_per_atom": 29, "magnetic_order": "antiferromagnetic", "kind_of_order_is_decided_in_this_method": false}, "notes_on_the_results": {"notes": ["By Löwdin's projections, O11's p orbital along the axis of Vzz holds 1.55 electrons, and the two across it 1.64 each on average; O12's p orbital along the axis of Vzz holds 1.73 electrons, and the two across it 1.61 each on average; O6's p orbital along the axis of Vzz holds 1.53 electrons, and the two across it 1.69 each on average. These counts move charge from anions to cations, so they compare only between sites with like neighbours, and to about 0.03 electron. In our tests an imbalance of under 0.2 electron followed the gradient poorly.", "Where the asymmetry is near 1, Vzz's sign and axis say little.", "The remaining notes are on the crystal's structure and ground state.", "The crystal's relaxation moved far from the starting structure.", "The magnetic order is undecided, since the lowest states are too close to rank with confidence."]}, "run_times": {"this_property": ["r²SCAN single point with electric field gradients (42 atoms, 72 k-points, spin-polarised): 4.4 min on 16 vCPUs (AMD EPYC).", "r²SCAN single point (42 atoms, 72 k-points, spin-polarised): 5.8 min on 16 vCPUs (AMD EPYC).", "Together these used 2.7 vCPU-hours."]}}